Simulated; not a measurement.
{"material": "amorphous In₄₆Sn₂₄Zn₂₀Ga₁₀ oxide", "nominal_atomic_percent": {"Ga": 3.97, "In": 18.25, "O": 60.32, "Sn": 9.52, "Zn": 7.94}, "how_its_cells_were_made": "The learned potential PET-MAD-S 1.6 cooled 6 melts of about 99 atoms (starting temperature 3500 to 4000 K) at 78 to 87 K/ps, with its pressure corrected to DFT's, to 45% of their starting temperature, and then to 300 K in a few ps. VASP, in r²SCAN+rVV10 without spin, then relaxed each glass's atoms and volume at 0 K. Springs kept the hot anions from pairing. So fast a quench leaves more disorder than a real glass has, and the composition may really crystallise or unmix.", "cell": "Number 2 of 6. One cell's values scatter about the glass's.", "atoms_in_the_cell": {"Ga": 4, "In": 18, "O": 61, "Sn": 10, "Zn": 8}, "structure": {"method": "A learned potential's quench, last relaxed in r²SCAN+rVV10 by our DFT code.", "cubic_cell_side_angstrom": 10.811, "positions_angstrom": {"Ga": [[7.91, 0.55, 8.83], [10.25, 0.57, 6.76], [6.17, 4.22, 5.16], [2.6, 4.04, 8.94]], "In": [[7.71, 1.2, 4.52], [0.69, 3.96, 4.91], [2.48, 0.57, 8.45], [3.57, 5.39, 6.16], [10.79, 5.42, 8.28], [2.86, 9.18, 5.48], [10.39, 9.71, 3.63], [0.46, 4.35, 0.79], [8.1, 7.23, 0.61], [10.76, 1.83, 2.51], [5.06, 9.4, 10.57], [6.52, 7.75, 5.38], [5.88, 2.77, 2.27], [5.15, 10.36, 3.17], [3.06, 1.46, 1.08], [7.97, 10.76, 1.18], [7.02, 5.61, 8.22], [0.34, 6.92, 2.48]], "O": [[6.52, 1.3, 7.75], [0.57, 1.42, 7.9], [5.56, 8.41, 3.61], [7.39, 9.87, 5.84], [10.29, 9.89, 5.67], [10.64, 7.48, 7.24], [9.1, 1.75, 5.94], [8.93, 2.16, 8.86], [4.74, 2.68, 0.4], [0.83, 10.8, 2.23], [3.58, 5.13, 10.15], [2.46, 7.3, 6.46], [3.24, 10.59, 4.07], [8.88, 4.88, 8.95], [7.53, 4.62, 6.32], [10.2, 4.51, 6.46], [1.98, 4.8, 7.41], [3.49, 8.12, 9.4], [0.82, 3.79, 9.6], [2.47, 5.03, 4.42], [9.67, 0.11, 10.75], [6.61, 0.83, 2.47], [4.8, 4.85, 2.02], [1.7, 2.96, 1.82], [5.53, 5.94, 4.6], [4.37, 7.5, 1.15], [6.84, 9.04, 0.87], [3.92, 10.34, 1.45], [4.15, 0.32, 9.75], [6.27, 3.72, 9.23], [9.15, 10.32, 7.98], [7.12, 3.28, 3.89], [4.58, 3.47, 5.69], [5.95, 9.48, 8.57], [7.44, 7.48, 7.36], [7.39, 6.32, 2.37], [1.04, 9.63, 9.47], [1.69, 1.23, 10.38], [5.06, 6.01, 7.47], [1.86, 9.81, 7.13], [3.99, 2.26, 3.04], [6.49, 6.32, 10.24], [9.79, 5.71, 1.31], [1.63, 2.1, 4.96], [10.67, 5.97, 4.27], [3.83, 0.64, 6.72], [9.1, 0.49, 3.07], [5.65, 0.79, 4.93], [1.34, 8.42, 3.92], [9.39, 7.98, 10.05], [9.9, 2.7, 0.62], [10.04, 3.54, 3.36], [3.57, 2.58, 8.56], [1.9, 5.7, 1.57], [1.23, 6.64, 9.52], [9.75, 8.58, 1.96], [7.21, 3.87, 1.02], [4.81, 8.77, 6.22], [1.51, 8.26, 1.07], [6.93, 0.89, 10.35], [8.64, 7.6, 5.02]], "Sn": [[5.46, 4.7, 0.03], [5.68, 10.54, 6.79], [8.95, 8.68, 6.77], [1.62, 8.18, 8.24], [5.47, 6.68, 2.64], [10.7, 1.76, 9.81], [10.68, 9.16, 0.14], [3.61, 1.75, 5.01], [2.76, 6.88, 0.1], [5.32, 1.91, 9.35]], "Zn": [[0.82, 7.07, 5.45], [8.53, 4.57, 2.46], [8.81, 3.27, 7.15], [5.01, 7.82, 8.06], [9.03, 5.74, 5.41], [2.33, 9.57, 2.38], [8.27, 3.5, 10.24], [2.97, 4.23, 2.74]]}}, "density": {"method": "The volume that VASP's r²SCAN+rVV10 gave after the learned potential's quench.", "known_error": "It was 4% from the measured density (root mean square) in 45 oxide glasses and dense films.", "g_per_cm3": 6.61}, "thermal_conductivity": {"method": "Calculated by the harmonic theory of Allen and Feldman, in r²SCAN+rVV10 without spin, by our plane-wave PAW DFT code. That relaxed the cell's atoms again at its volume, to 0.003 eV/Å, and found its force constants by perturbation theory, at 500 eV and Γ. They were interpolated to 4×4×4 wavevectors, with the long-ranged forces of the Born charges. A mode's diffusivity sums its couplings to the others by the heat flux, and we gave that sum's delta function a Gaussian's standard deviation of 1 meV, which is four spacings of the lower half of the modes. The modes have Bose–Einstein statistics, and the structure is frozen at every temperature. Anharmonicity, the long free paths of sound waves, any electrons' heat and a film's interfaces are left out.", "known_error": "It usually reads low, and it failed its check on films. For about 55 bulk oxide glasses at room temperature, it gave a median 0.8 of the measured value, and 0.65 to 1.1 for eight in ten. About a quarter of those were measured as diffusivities, which we multiplied by our own heat capacities. For 19 oxide and nitride films the median was 0.8 too, but that range was 0.5 to 1.6, and it predicted the changes between one laboratory's films no better than assuming none. In–Zn and In–Ga–Zn oxides read 0.45 to 0.75, and no oxide of Hf or Zr could be checked. Other temperatures are nearly unchecked, and the cold values can be much lower still, as Si₃N₄'s was at 100 K.", "at_300_k_w_per_m_k": 0.841, "along_x_y_and_z_at_300_k_w_per_m_k": [0.837, 0.856, 0.83], "by_temperature_w_per_m_k": {"100 K": 0.469, "150 K": 0.618, "200 K": 0.721, "250 K": 0.792, "300 K": 0.841, "400 K": 0.9, "500 K": 0.932, "600 K": 0.951}}, "dielectric_response": {"method": "Perturbation theory in r²SCAN+rVV10 by our DFT code, on a shifted 2×2×2 mesh, with the ions' part from the harmonic modes at Γ. One soft mode can dominate that part in a cell.", "known_error": "These weren't themselves checked against measurements. In 356 oxide cells both constants were a median 2% above those of a method in VASP, whose static constant erred by about 25% against measured oxides. That one was 1.6 to 1.8 times too high for five of nine films with much La or Zr, and only 0.4 to 0.6 of the four highest measured constants, those of Nb₂O₅, SrTa₂O₆, LaLuO₃ and a bismuth borate.", "electronic_dielectric_constant": 4.36, "static_dielectric_constant": 16.4, "mean_born_charges_e": {"Ga": 2.94, "In": 3.3, "O": -2.11, "Sn": 4.02, "Zn": 2.21}}, "run_times": ["r²SCAN+rVV10 relaxation, perturbation theory with a field and Allen–Feldman sums in our DFT code (101 atoms): 800 s on 16 vCPUs (AMD EPYC)."]}